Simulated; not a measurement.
{"formula": "AgZnSb", "space_group": "C2/m", "property": "relaxed structure and formation energy", "method": {"name": "r²SCAN", "program": "dft", "known_error": "On compounds other than oxides and halides in our tests, it missed measured formation enthalpies by 0.06 eV per atom and volumes by 1.6% on average. Its competing phases and elements may have used any of our builds. Put on one zero, their energies agreed within 0.13 meV per atom in nine of ten, but about one magnetic run in fifty ended in another state."}, "notes": ["A learned potential took the relaxation's first steps, and DFT finished it. No distortion of lower symmetry was looked for, except any that an order of spins or orbitals brings, so the crystal may be unstable against one.", "The values with spin–orbit coupling rest on a further run, with no atom moved. All the others leave it out.", "The hull is built from a list of measured and predicted phases of these elements, in the same method. Most of those were relaxed by a learned potential and then loosely by DFT, which in a few left the potential's cell as it was.", "In our tests the cohesive energies of 22 transition metals missed by 0.4 eV per atom on average, and a compound carries its elements' errors in proportion.", "The states at the Fermi level are averaged over about 0.1 eV.", "The formation energy is relative to fcc Ag, hcp Zn and rhombohedral Sb."], "values": {"formation_energy_eV_per_atom": 0.011, "energy_above_hull_meV_per_atom": 78, "cohesive_energy_eV_per_atom": 2.28, "band_gap_eV": 0.0, "states_at_fermi_level_per_eV_per_atom": 0.11, "unenhanced_sommerfeld_coefficient_mJ_per_K2_per_mol_of_atoms": 0.25, "density_g_per_cm3": 7.22, "volume_Å3_per_atom": 22.61, "magnetic_order": "none", "formation_energy_with_spin_orbit_eV_per_atom": 0.012, "band_gap_with_spin_orbit_eV": 0.0, "states_at_fermi_level_with_spin_orbit_per_eV_per_atom": 0.11, "dimensions_of_bonding": 3, "is_polar": false, "nearest_neighbours_Å": {"Zn–Zn": 2.59, "Ag–Zn": 2.68, "Zn–Sb": 2.72}, "neighbours": {"Ag": "2 Zn at 2.68 and 3.22 Å, 3 Ag (2 at 2.79 and 1 at 2.99 Å) and 3 Sb (1 at 2.87 and 2 at 2.89 Å)", "Zn": "1 Zn at 2.59 Å, 2 Ag at 2.68 and 3.22 Å and 4 Sb (1 at 2.72, 2 at 2.77 and 1 at 2.82 Å)", "Sb": "4 Zn (1 at 2.72, 2 at 2.77 and 1 at 2.82 Å) and 3 Ag (1 at 2.87 and 2 at 2.89 Å)"}, "shortest_distances_of_other_pairs_Å": {"Sb–Sb": 3.95}, "lowest_mixture_of_other_formulas": [{"formula": "Ag2Zn", "space_group": "P-62m", "share_of_atoms": 0.5, "formation_energy_eV_per_atom": -0.038, "structure_is_from": "Alexandria"}, {"formula": "ZnSb2", "space_group": "P2_1/c", "share_of_atoms": 0.5, "formation_energy_eV_per_atom": -0.097, "structure_is_by_analogy": true}], "energy_above_that_mixture_meV_per_atom": 78}, "structure": {"cell": {"a": 7.904, "b": 4.801, "c": 7.437, "beta": 105.93}, "sites": [["Ag", "4i", 0.1963, 0, 0.062], ["Zn", "4i", 0.0626, 0, 0.3561], ["Sb", "4i", 0.2948, 0, 0.7188]], "relaxed_in": "r²SCAN", "before_relaxation": {"source": "a calculated one from the Alexandria database", "space_group": "C2/m", "cell": {"a": 8.086, "b": 4.882, "c": 7.379, "beta": 107.73}, "sites": [["Ag", "4i", 0.1925, 0, 0.057], ["Zn", "4i", 0.0562, 0, 0.3508], ["Sb", "4i", 0.3009, 0, 0.7198]]}}, "notes_on_the_results": {"notes": ["Another structure of this formula, one built by analogy with a form of MgAgSb, in space group F-43m, lies 87 meV per atom above the crystal.", "No lower state came from starting with parallel spins.", "Its electrons could fill whole bands, but these overlap the next by at least 0.71 eV."]}, "run_times": {"relaxation_and_ground_state": ["The learned potential PET-MAD, first guess at the structure, which DFT may not use (6 atoms): 19 s on 4 vCPUs (Intel Xeon).", "r²SCAN single point, 5 runs (6 atoms): from 9 s (256 k-points, spin-polarised, light settings) to 29 s (726 k-points) on 4 vCPUs, summing to 71 s.", "r²SCAN relaxation (6 atoms, 288 k-points, 6 steps): 22 s on 16 vCPUs (Intel Xeon).", "r²SCAN single point with band energies (6 atoms, 384 k-points, bands at 458 k-points): 11 s on 16 vCPUs (Intel Xeon).", "r²SCAN single point with density of states (6 atoms, 144 k-points, 1,152-point k-mesh for the density of states): 6 s on 16 vCPUs (AMD EPYC).", "r²SCAN+SOC single point with density of states (6 atoms, 144 k-points, 1,152-point k-mesh for the density of states): 44 s on 16 vCPUs (Intel Xeon).", "Together these used 28 vCPU-minutes."]}}